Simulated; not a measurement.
{"formula": "CoHPO4·H2O", "space_group": "R-3", "property": "a calculation that gave no result", "of": {"calculation": "magnetocrystalline anisotropy", "settings": {"functional": "r2SCAN", "self-consistent": false}}, "method": {"name": "magnetocrystalline anisotropy, for the crystal as relaxed in r²SCAN+U (U = 2.3 eV on Co)", "program": "dft"}, "notes": ["The remaining notes are on the crystal's structure and ground state.", "In our tests on oxides, the gap in r²SCAN with a U missed measured ones by 0.5 eV on average, and was about as often too wide as too narrow.", "r²SCAN+U can choose the wrong magnetic order, or give one to a crystal that really has none."], "caution": "The crystal's structure or ground state is in some doubt; see the notes after the results.", "structure": {"cell": {"a": 15.901, "c": 7.727}, "sites": [["Co", "18f", 0.0127, 0.2714, 0.188], ["H", "18f", 0.041, 0.8676, 0.3424], ["H", "18f", 0.0423, 0.8863, 1.006], ["H", "18f", 0.0374, 0.9038, 0.8131], ["P", "18f", 0.0682, 0.4937, 0.2449], ["O", "18f", 0.0001, 0.8576, 0.9056], ["O", "18f", 0.0043, 0.3861, 0.2911], ["O", "18f", 0.0246, 0.5543, 0.3092], ["O", "18f", 0.0308, 0.1646, 0.6803], ["O", "18f", 0.0837, 0.2416, 0.3856]], "relaxed_in": "r²SCAN+U (U = 2.3 eV on Co)", "starting_structure": "a measured one from the Crystallography Open Database"}, "ground_state": {"method": "r²SCAN+U", "program": "dft", "energy_above_hull_meV_per_atom": 0, "magnetic_order": "ferrimagnetic", "kind_of_order_is_decided_in_this_method": false}, "notes_on_the_results": {"notes": ["The anisotropy is not settled, since the spins' response to spin–orbit coupling comes out unstable. An unstable response may be the method's fault, or the calculated collinear order may be no minimum.", "The remaining notes are on the crystal's structure and ground state.", "The magnetic order is undecided, since the lowest states are too close to rank with confidence.", "The gap depends on the order: in r²SCAN+U and on the same k-points, another state, with opposed spins and no net moment, has a gap that is 0.09 eV wider."]}, "run_times": {"this_calculation": ["r²SCAN single point with force-theorem magnetic anisotropy, stopped by an error, 2 runs (60 atoms, 3×3×3 k-mesh, spin-polarised): 8.7 to 9.5 min each on 16 vCPUs (AMD EPYC).", "r²SCAN single point with force-theorem magnetic anisotropy, stopped by an error (60 atoms, 3×3×3 k-mesh, spin-polarised): 7.8 min on 32 vCPUs (AMD EPYC).", "Together these used 9.0 vCPU-hours."]}}